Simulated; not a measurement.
{"reaction": "SiMe2Cl2 + NH3 → SiMe2Cl(NH2) + HCl", "what": "Exchange of Cl in dichlorodimethylsilane with NH3, in the gas", "ligands": {"Me": "methyl", "NH2": "amido"}, "about": "Each species is calculated as one uncharged molecule in vacuum, in its lowest form found, whatever its form in a real solid, liquid or vapour. Molecules are chosen to fill series, and some have never been made.", "series": ["Exchange of X in SiMe2X2 with NH3, in the gas", "Exchange of Cl in SiMe2Cl2 with a co-reactant, in the gas"], "method": {"program": "The DFT code, in Gaussian basis sets, with all electrons and scalar relativity (X2C).", "structures": "Shapes, conformers and spins were searched with the learned potential OrbMol-v2. The lowest few of each spin were then relaxed in PBE0-D3(BJ), which also gave the harmonic vibrations. That used x2c-TZVPPall on C and H, and the energies' basis on other atoms.", "energies": "Single points on those structures, each with a search for lower electronic states, in x2c-TZVPPall (quadruple zeta from K on) with added diffuse functions, and with no counterpoise correction. Open shells are unrestricted, and so is a singlet where that lowers it. Each species has the spin that is lowest in ωB97M-V, which is the main method. ωB97M(2) is a double hybrid.", "CCSD(T)": "On restricted Hartree–Fock orbitals, in x2c-TZVPPall, plus MP2's change on going to x2c-QZVPPall with added diffuse functions. Hf to Hg instead have cc-pwCVTZ-PP and cc-pwCVQZ-PP, with core potentials. The valence is correlated, with any shells just under it, and the rest is frozen. It isn't extrapolated to a complete basis.", "thermal_terms": "An ideal gas at 1 bar, of rigid rotors with PBE0-D3(BJ)'s unscaled harmonic vibrations. The entropy of modes under about 100 cm⁻¹ is damped by Grimme's formula. Only one conformer counts, so entropies and free energies of floppy molecules are rough. All the methods share these terms, and the spin–orbit shift.", "charges_and_bond_orders": "Intrinsic charges and spin populations come from the DFT code's own form of intrinsic atomic orbitals, and bond orders are Wiberg–Mayer indices in similar orbitals.", "spin_orbit_coupling": "Only degenerate radicals' first-order lowering is counted, from their PBE0 orbitals, or for a free atom from the DFT code's built-in PBE atom."}, "check_against_measurements": "On 30 measured exchange enthalpies (nearly all the mean, per ligand, of replacing all of a centre's halides, methyls or hydrides with HF or water), ωB97M-V is off by a mean of 5 kJ/mol (11%), and passes the marks that were set beforehand. Its changes between like molecules are 19% off, and 58 of the 58 clear ones have the right sign. The other methods' mean errors are PBE0-D3(BJ) 15% on 32, r²SCAN-D4 10% on 32, ωB97M(2) 9.7%, CCSD(T) 7.6%. Cases that the two ωB97M functionals were probably fitted to don't count for those.", "check_of_the_search": "Of 139 random reactions that were searched again, with 2.5 times the effort and other random starts, 0 of 263 species and 2 of 32 saddles came out over 4 kJ/mol lower. The largest fall in a barrier was 41 kJ/mol (13%). The reaction enthalpies moved by a mean of 0.1 kJ/mol (0.04%). That leaves out 1 whose repeat hadn't ended.", "products_less_reactants": {"enthalpy_at_298_K_kJ_per_mol": {"ωB97M-V": 36.4, "PBE0-D3(BJ)": 39.2, "r²SCAN-D4": 38.6, "ωB97M(2)": 36.1, "CCSD(T)": 34.7}, "agreement": "The 5 values agree on its sign. They span 5 kJ/mol, or 13% of ωB97M-V's.", "its_parts_kJ_per_mol": {"ωB97M-V electronic energy": 44.4, "spin–orbit shift": 0.0, "PBE0-D3(BJ) zero-point energy": -8.2, "heating to 298 K": 0.2}, "PBE0-D3(BJ)_entropy_at_298_K_J_per_mol_K": 2, "ωB97M-V_Gibbs_energy_at_1_bar_kJ_per_mol": {"298 K": 36, "500 K": 35, "700 K": 33}, "D3(BJ)_dispersion's_part_of_PBE0's_value_kJ_per_mol": 0.5}, "barrier": {"path": "One step, in the reactant's spin, in which one molecule of the co-reactant binds to the centre, and passes a hydrogen to the leaving ligand's donor atom. No other mechanism was searched, and one may be faster. Any complex of the two reactants isn't calculated here. Where a Lewis acid meets a base such as NH3 or H2O, the barrier from their complex can be higher by 100 kJ/mol or more.", "search": "It's the lowest found in 16 tries with the learned potential OrbMol-v2, refined in PBE0-D3(BJ). Only the potential's own saddle, which lies close by, was followed downhill to both sides.", "check_against_measurements": "This kind of step is unchecked, as the check had no such case. A check on 9 measured activation energies (of β-hydride elimination from alkyls of B, Al and Ga, and of the decay of SiH4, Si2H6 and GeH4) missed its marks, as only 5 gave a saddle in PBE0. With ωB97M-V added for such saddles, 9 of the same cases give one, and ωB97M-V is off by a mean of 10 kJ/mol (6.3%), and most on Si2H6, whose saddle lies under its products. Its changes between like molecules are 83% off, and too few are clear for a verdict.", "from_the_separate_reactants_to_the_saddle_without_tunnelling": {"enthalpy_at_298_K_kJ_per_mol": {"ωB97M-V": 40.8, "PBE0-D3(BJ)": 35.2, "r²SCAN-D4": 37.6, "ωB97M(2)": 44.7, "CCSD(T)": 47.6}, "agreement": "The 5 values agree on its sign. They span 12 kJ/mol, or 30% of ωB97M-V's.", "its_parts_kJ_per_mol": {"ωB97M-V electronic energy": 36.9, "spin–orbit shift": 0.0, "PBE0-D3(BJ) zero-point energy": 8.6, "heating to 298 K": -4.8}, "PBE0-D3(BJ)_entropy_at_298_K_J_per_mol_K": -147, "ωB97M-V_Gibbs_energy_at_1_bar_kJ_per_mol": {"298 K": 85, "500 K": 117, "700 K": 149}, "D3(BJ)_dispersion's_part_of_PBE0's_value_kJ_per_mol": -10.7}, "saddle_in_PBE0-D3(BJ)": {"imaginary_wavenumber_cm⁻¹": 131, "breaking": [{"bond": "N–H", "length_Å": 1.072, "order": 0.67}, {"bond": "Si–Cl", "length_Å": 2.903, "order": 0.15}], "forming": [{"bond": "Cl–H", "length_Å": 1.887, "order": 0.2}, {"bond": "Si–N", "length_Å": 1.862, "order": 0.63}], "moving_hydrogen's_intrinsic_charge_e": 0.33, "centre's_intrinsic_charge_e": 1.28, "atoms_Å": "Si 0.000 0.000 0.000; C 0.378 -0.179 -1.796; H -0.437 -0.684 -2.308; H 0.548 0.813 -2.219; H 1.290 -0.762 -1.939; C -1.601 0.649 0.646; H -1.636 1.727 0.478; H -1.677 0.477 1.721; H -2.437 0.153 0.158; Cl 1.427 1.403 0.681; Cl -1.505 -2.452 -0.388; N 0.672 -1.405 1.021; H -0.010 -2.179 0.731; H 1.631 -1.634 0.781; H 0.631 -1.214 2.017"}}, "rates": {"method": "Transition-state theory for this one path, with no tunnelling or recrossing, for a free precursor molecule in 100 Pa of the co-reactant. It's capped where the step or its reverse would outrun the collisions of hard spheres 5 Å across. Where the two bind by over about 90 kJ/mol, most of the precursor can be held as their complex, and reacts more slowly than this. It's the forward rate alone, in the high-pressure limit, so a small molecule at a reactor's pressure can be far slower, and a surface far faster. The rates aren't checked against measurements, and an error of 10 kJ/mol changes one 8-fold at 300 °C. The methods share their entropies, whose error can be tenfold too, and isn't in the spread.", "200 °C": {"log10_of_the_rate_per_s": {"ωB97M-V": -2.4, "PBE0-D3(BJ)": -1.8, "r²SCAN-D4": -2.1, "ωB97M(2)": -2.8, "CCSD(T)": -3.2}, "spread_across_methods_in_powers_of_ten": 1.4, "in_ωB97M-V": {"set_by": "the saddle", "ΔH_kJ_per_mol": 40, "log10_of_the_prefactor_of_exp(−ΔH/RT)_per_s": 2.0}}, "300 °C": {"log10_of_the_rate_per_s": {"ωB97M-V": -1.6, "PBE0-D3(BJ)": -1.1, "r²SCAN-D4": -1.3, "ωB97M(2)": -2.0, "CCSD(T)": -2.2}, "spread_across_methods_in_powers_of_ten": 1.1, "in_ωB97M-V": {"set_by": "the saddle", "ΔH_kJ_per_mol": 40, "log10_of_the_prefactor_of_exp(−ΔH/RT)_per_s": 2.0}}, "400 °C": {"log10_of_the_rate_per_s": {"ωB97M-V": -1.1, "PBE0-D3(BJ)": -0.6, "r²SCAN-D4": -0.8, "ωB97M(2)": -1.4, "CCSD(T)": -1.6}, "spread_across_methods_in_powers_of_ten": 1.0, "in_ωB97M-V": {"set_by": "the saddle", "ΔH_kJ_per_mol": 40, "log10_of_the_prefactor_of_exp(−ΔH/RT)_per_s": 2.1}}}, "species": [{"species": "SiMe2Cl2", "name": "dichlorodimethylsilane", "formula": "C2H6Cl2Si", "spin": "singlet", "starts_relaxed": {"by the learned potential": 16, "by DFT, until clearly higher": 1}, "in_PBE0-D3(BJ)": {"bonds_to_the_centre": [{"ligand": "Me", "count": 2, "distances_Å": {"Si–C": 1.849}, "bond_order": 0.89, "relaxed_force_constant_N_per_m": 306, "ligand's_intrinsic_charge_e": -0.26}, {"ligand": "Cl", "count": 2, "distances_Å": {"Si–Cl": 2.059}, "bond_order": 0.88, "relaxed_force_constant_N_per_m": 268, "ligand's_intrinsic_charge_e": -0.34}], "angles_degrees": {"C–Si–C": [115], "C–Si–Cl": [109], "Cl–Si–Cl": [108]}, "centre's_charge_e": {"intrinsic": 1.2, "Bader": 2.88}, "dipole_moment_D": 2.41, "highest_filled_level_eV": -8.64, "orbital_gap_eV": 8.3, "zero_point_energy_kJ_per_mol": 203.6, "entropy_at_298_K_J_per_mol_K": 359, "strongest_harmonic_infrared_bands_[cm⁻¹,km/mol]": [[547, 119], [810, 75], [836, 128], [862, 86], [1280, 63]], "atoms_Å": "Si 0.000 0.000 0.000; C 0.774 -0.042 -1.679; H 0.045 -0.366 -2.423; H 1.137 0.951 -1.952; H 1.616 -0.735 -1.693; C -1.443 1.147 0.153; H -1.139 2.171 -0.071; H -1.846 1.118 1.166; H -2.232 0.855 -0.543; Cl 1.432 0.557 1.372; Cl -0.620 -1.903 0.484"}}, {"species": "NH3", "name": "ammonia", "formula": "H3N", "smiles": "N", "spin": "singlet"}, {"species": "SiMe2Cl(NH2)", "name": "aminochlorodimethylsilane", "formula": "C2H8ClNSi", "spin": "singlet", "starts_relaxed": {"by the learned potential": 24, "by DFT, until clearly higher": 1}, "in_PBE0-D3(BJ)": {"bonds_to_the_centre": [{"ligand": "Me", "count": 2, "distances_Å": {"Si–C": 1.855}, "bond_order": 0.88, "relaxed_force_constant_N_per_m": 302, "ligand's_intrinsic_charge_e": -0.28}, {"ligand": "Cl", "count": 1, "distances_Å": {"Si–Cl": 2.093}, "bond_order": 0.8, "relaxed_force_constant_N_per_m": 231, "ligand's_intrinsic_charge_e": -0.39}, {"ligand": "NH2", "count": 1, "distances_Å": {"Si–N": 1.711}, "bond_order": 0.92, "relaxed_force_constant_N_per_m": 407, "ligand's_intrinsic_charge_e": -0.35}], "angles_degrees": {"C–Si–C": [115], "C–Si–Cl": [106], "C–Si–N": [109], "Cl–Si–N": [112]}, "centre's_charge_e": {"intrinsic": 1.3, "Bader": 2.95}, "dipole_moment_D": 1.93, "highest_filled_level_eV": -7.7, "orbital_gap_eV": 7.34, "zero_point_energy_kJ_per_mol": 268.1, "entropy_at_298_K_J_per_mol_K": 367, "strongest_harmonic_infrared_bands_[cm⁻¹,km/mol]": [[483, 196], [842, 117], [900, 92], [910, 151], [1280, 73]], "atoms_Å": "Si 0.000 0.000 0.000; C -0.880 -1.389 0.860; H -1.153 -2.169 0.147; H -1.787 -1.026 1.346; H -0.245 -1.832 1.629; C -0.987 0.834 -1.332; H -1.897 1.271 -0.919; H -0.411 1.639 -1.793; H -1.263 0.118 -2.109; Cl 0.347 1.458 1.461; N 1.451 -0.601 -0.680; H 2.054 -1.186 -0.125; H 1.998 -0.010 -1.285"}}, {"species": "HCl", "name": "hydrogen chloride", "formula": "HCl", "smiles": "Cl", "spin": "singlet"}], "run_times": ["search over shapes, conformers and spins, with the learned potential OrbMol-v2, 4 runs (2 to 13 atoms): 9 to 101 s each on 4 vCPUs (AMD EPYC).", "PBE0-D3(BJ) relaxations and vibrations, in the DFT code, 4 runs (2 to 13 atoms): 4 to 100 s each on 4 vCPUs (AMD EPYC).", "single points in four functionals, with PBE0's charges and bond orders, in the DFT code, 4 runs (2 to 13 atoms): 8 to 71 s each on 4 vCPUs (AMD EPYC).", "CCSD(T) in a triple-zeta basis, and MP2 in a quadruple-zeta one, in the DFT code, 3 runs (11 to 15 atoms): 22 to 87 s each on 16 vCPUs (AMD EPYC).", "CCSD(T) in a triple-zeta basis, and MP2 in a quadruple-zeta one, in the DFT code, 2 runs (2 to 4 atoms): 3 s each on 4 vCPUs (AMD EPYC).", "search for the saddle point, with the learned potential OrbMol-v2 (15 atoms): 153 s on 4 vCPUs (AMD EPYC).", "PBE0-D3(BJ) saddle search and vibrations, in the DFT code (15 atoms): 62 s on 8 vCPUs (AMD EPYC).", "single points in four functionals, with PBE0's charges and bond orders, in the DFT code (15 atoms): 65 s on 8 vCPUs (AMD EPYC)."]}